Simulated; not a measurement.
{"formula": "Pt3BBi", "space_group": "C2/m", "property": "orbital make-up of the electronic states", "method": {"name": "r²SCAN, with Löwdin's projections of the states", "program": "our DFT code", "known_error": "In our tests on 61 crystals, our DFT code and VASP agreed within 0.05 eV on a centre and 1 point on a share nine times in ten, but another choice of orbitals often changes a share by 10 to 60% of itself, and typically moves a centre by 0.1 eV, or by 0.3 for an early metal's d and 0.7 for a metal's p."}, "notes": ["Our DFT code projects the states on free atoms' orbitals, made orthogonal by Löwdin's method, and our own script averages over energy, so counts and shares are approximate.", "A shell's centre is the mean energy of the middle 80% of its filled states, over all its element's atoms, and its marks are the means around their 10% and 90% points. Its count includes its share of the bonds, so a formally empty shell has one too.", "Energies are from the Fermi level, and states are counted down to −12 eV, or −17 for B 2p, Bi 6s and Bi 6p. A shell may have gaps between its marks, so its centre is a mean and needn't be a level. Weight in a distant band can pull a mark far out, and the centre too.", "Densities of states are of both spins, and are converged to about 5%, except beside narrow peaks and in dips. Those at the Fermi level are averaged over about 0.1 eV, so beside a steep edge they take in its tail.", "The rest of the states lies in shells that aren't named, such as most elements' outer s, or in no orbital, as between the atoms. Most metals' empty p shells aren't projected on, so their neighbours' counts and shares take in part of that weight.", "These states are calculated without spin–orbit coupling, which would split Bi 6p and Pt 5d."], "values": {"filled_shells": {"Pt 5d": {"electrons_per_atom": 8.9, "centre_eV": -3.73, "lower_mark_eV": -6.3, "upper_mark_eV": -1.6}, "B 2p": {"electrons_per_atom": 2.5, "centre_eV": -5.36, "lower_mark_eV": -7.4, "upper_mark_eV": -1.4}, "Bi 6s": {"electrons_per_atom": 1.9, "centre_eV": -11.17, "lower_mark_eV": -13.1, "upper_mark_eV": -3.0}, "Bi 6p": {"electrons_per_atom": 2.9, "centre_eV": -4.4, "lower_mark_eV": -7.5, "upper_mark_eV": -0.8}}, "states_at_the_fermi_level_per_eV_per_atom": 0.43, "mean_states_per_eV_per_atom_in_ranges_from_the_fermi_level": {"−1.5 to 0 eV": 0.45, "−0.3 to 0 eV": 0.39, "0 to 0.3 eV": 0.45, "0 to 1.5 eV": 0.36}, "shares_at_the_fermi_level_percent": {"Pt 5d": 50, "Bi 6p": 24, "B 2p": 10, "Bi 6s": 2, "the rest": 14}, "states_at_the_fermi_level_per_eV_per_atom_of_its_element": {"Pt 5d": 0.35, "B 2p": 0.21, "Bi 6s": 0.047, "Bi 6p": 0.52}}, "structure": {"cell": {"a": 10.67, "b": 5.679, "c": 6.003, "beta": 115.91}, "sites": [["Pt", "4i", 0.0584, 0, 0.2552], ["Pt", "8j", 0.1891, 0.2473, 0.7452], ["B", "4i", 0.1601, 0, 0.0045], ["Bi", "4i", 0.421, 0, 0.7084]], "relaxed_in": "r²SCAN", "starting_structure": "a calculated one from the Alexandria database"}, "ground_state": {"method": "r²SCAN", "program": "our DFT code", "energy_above_hull_meV_per_atom": 74, "magnetic_order": "none"}, "notes_on_the_results": {"notes": ["Within 1.5 eV of the Fermi level the density of states, per eV and atom and averaged over about 0.1 eV, is highest (0.60) at −1.20 eV. Within 1.5 eV of the Fermi level it is lowest (0.27) at −0.40 eV."]}, "run_times": {"this_property": ["Our DFT code, r²SCAN single point with density of states (10 atoms, 448 k-points, 2,352-point k-mesh for the density of states): 51 s on 16 vCPUs (AMD EPYC)."]}}